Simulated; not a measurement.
{"formula": "DyAl3Cl12", "space_group": "P3_112", "property": "point defect", "of": {"defect": "Mg on Al's site", "site": ["Al", "3b", 0.9286, 0.0714, "5/6"]}, "method": {"name": "HSE06 supercell at one k-point, with the atoms held where r²SCAN+rVV10 left them after a search in PBEsol, and corrected for its size", "program": "VASP 6.6.1, with our DFT code for the band gap and the permittivities, and pydefect 0.10.1 for the correction", "known_error": "Only two deep acceptors' levels were checked, which were 0.06 and 0.13 eV deeper than measured; it binds localised holes less deeply than our study in r²SCAN, by up to 2 eV in the widest gaps."}, "notes": ["Only the nearest neighbours are listed, so longer bonds may be left out.", "The remaining notes are on the crystal's structure and ground state.", "Dy is calculated as trivalent, with its 4f electrons held in the core, so their moment and levels are left out. Its PAW file is pslibrary's, regenerated with an added f projector that was set by agreement with VASP.", "The gap in r²SCAN+rVV10 is usually too narrow, but the 4f levels that are left out, above all Pr's and Tb's, can really lie inside a wide gap, and make the real one narrower still."], "caution": "Some of these results are doubtful; see the notes after them.", "values": {"host_band_gap_eV": 5.7, "stable_charges": [0, -1], "further_charges_may_be_stable": true, "transition_levels": [{"charges": "0/-1", "above_valence_band_eV": 0.62, "below_conduction_band_eV": 5.08}]}, "structure": {"cell": {"a": 10.331, "c": 15.305}, "sites": [["Dy", "3a", 0.1689, 0.8311, "1/3"], ["Al", "3b", 0.9286, 0.0714, "5/6"], ["Al", "6c", 0.0305, 0.4434, 0.2653], ["Cl", "6c", 0.0092, 0.1754, 0.5147], ["Cl", "6c", 0.0208, 0.4775, 0.6087], ["Cl", "6c", 0.1589, 0.3401, 0.2846], ["Cl", "6c", 0.1616, 0.5028, 0.8041], ["Cl", "6c", 0.2796, 0.1297, 0.3849], ["Cl", "6c", 0.5007, 0.1808, 0.8753]], "relaxed_in": "r²SCAN+rVV10", "starting_structure": "a measured one from the Crystallography Open Database"}, "ground_state": {"method": "r²SCAN+rVV10", "program": "our DFT code", "energy_above_hull_meV_per_atom": 39, "magnetic_order_without_4f_moments": "none"}, "notes_on_the_results": {"notes": ["Charges from +1 to −1 were calculated, in a supercell of 48 atoms whose images lie 10.3 Å apart. There, at one mean-value k-point, away from Γ, VASP relaxed eleven defect structures with PBEsol, and then, with r²SCAN+rVV10, the best at each charge that the defect held. A relaxation stops, often at its first step in the second functional, once it is predicted to gain under 4 meV more in the first or 8 meV in the second, and that gain is counted. One that runs out of steps may have up to 50 meV left. The size correction (after Kumagai and Oba) uses a static permittivity taken as 3.9. In our DFT code's perturbation theory with r²SCAN a polar vibration is too near zero in frequency to fix the permittivity, and that vibration is taken as real and very soft. Of two sites it is on the one that is lowest at a charge of −1, by 0.52 eV in PBEsol. Its other charges were started only there, and on another site its levels may differ.", "VASP then ran HSE06 on two of the defect's structures and on the perfect cell, with the atoms held. Those are the states that were stable in r²SCAN or might become so, and the hybrid hasn't tested any other charge. The valence-band top is the perfect cell's highest level, moved by r²SCAN's step from its k-point to the true top, and the gap of 5.7 eV is HSE06's by our DFT code. The 4f electrons of Dy are held in the core, so any band edge, level or trapping that they would bring is left out.", "As the Fermi level rises through the gap, the defect's charge goes from 0 to −1. (0/−1) lies 0.62 eV above the valence-band top and 5.08 eV below the conduction-band bottom. No positive state was found to be stable in the gap (but no starting structure put a second hole into the first one's distortion).", "Counting from the valence-band top, the study from r²SCAN+rVV10's energies, in the same gap, has (0/−1) at 1.78 eV. That study's energy at a charge of 0 isn't plain r²SCAN's, whose self-interaction tends to spread a carrier. The trapped hole's energy is taken from its orbital, as calculated in the same structure without that carrier.", "At a charge of −1, it has 4 Cl at 2.32 Å, where Al had 4 Cl at 2.15 Å. At a charge of 0, with one unpaired electron and 95% of the atoms' spin on two Cl, it has 4 Cl at 2.30 to 2.43 Å, where Al had 4 Cl at 2.15 Å, and lies 0.3 Å off the site, and one Cl atom has moved 1.2 Å off its site.", "With self-interaction taken out, the study in r²SCAN traps a hole 1.78 eV from the valence-band top, at a charge of 0. Methods can differ by half an eV or more on such a carrier, even on one structure.", "HSE06 often makes so wide a gap too narrow, by a few tenths of an eV or, in the widest, by over 2 eV, so levels may lie further from one edge or both than is given, and one just inside the true gap may be missed.", "The remaining notes are on the crystal's structure and ground state.", "Its volume ends 5% smaller than in the measured structure from which it began. The calculation leaves out thermal and zero-point expansion."]}, "run_times": {"this_property": ["Our DFT code, r²SCAN single point (48 atoms, 12 k-points): 48 s on 4 vCPUs (AMD EPYC).", "Our DFT code, r²SCAN single point (48 atoms, 48 k-points): 26 s on 16 vCPUs (AMD EPYC).", "Our DFT code, r²SCAN single point with band energies, 3 runs (48 atoms): from 18 s (12 k-points, bands at 3 k-points) to 33 s (12 k-points, bands at 18 k-points) on 16 vCPUs (AMD EPYC), summing to 70 s.", "Our DFT code, HSE06 single point (48 atoms, 3 k-points): 2.0 min on 32 vCPUs (AMD EPYC).", "Our DFT code, r²SCAN DFPT Γ-point phonons, permittivity and Born charges with their ground state (48 atoms, 12 k-points): 90 min on 16 vCPUs (AMD EPYC).", "pydefect, finite-size charge corrections, 16 runs: 1 to 3 s each on 4 vCPUs (AMD EPYC), summing to 32 s.", "Its runs, timed or not, include those on the perfect crystal, and the semilocal search for the defect's structures."]}}